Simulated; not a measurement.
{"series": "F atoms in place of O in amorphous In–Ga–Zn oxides in which Zn is 1/4 of the cations", "what_changes": "how much of the rest is Ga, in place of In, and the rate of cooling where the members' names differ in it", "about": "These values are gathered from the members' own records, and the series may have further members that aren't given here. A pair of members is compared in the methods that have both. The methods disagree on it if two put it in opposite orders, each by more than any stated margin, and it's otherwise too close to tell if one is within that margin. Signs are counted likewise. A percentage is null where the mean size is within the margin. Agreement between methods doesn't show that they're right.", "quantities": [{"quantity": "the mean over sites of the barrier of the lowest hop found at charge +1 (F moves to another place), in eV", "methods_and_checks": ["Plane-wave PAW DFT in our DFT code, in periodic amorphous cells of about 72 metal atoms that a learned potential quenched and r²SCAN relaxed. r²SCAN found the structures, and the hybrids are single points there. DD-PBE0 has 1/ε∞ of exact exchange, and HISS is a double range-separated hybrid. Each site is an O that was chosen at random, apart from its cell's others. \"HSE06, relaxed\" is no single point, but has each structure converged again in HSE06. At each charge DFT relaxed starting structures about the site. Where a first round of those gave a form of the wanted sort, with an even number of electrons, a learned potential proposed more. The lowest form of that sort was taken, which needn't be the lowest in the cell. Where hops were searched, it then settled, step by step, into any lower minimum that it reaches with its charge kept, either over less than 0.2 eV or, if that minimum is no hop away, by a way no higher than its lowest hop. The film wasn't annealed about it. At +1 it's the ion F⁻ at the chosen O's site, or within 2.5 Å of it. At −1, r²SCAN searched for a form that traps two further electrons on metals, of which one lies within 4.2 Å of that site or of the ion. Where there is none, or the level (+1/−1) lies over the conduction edge, it's a shallow donor as far as this search shows, and any such trap is at most metastable. Its starts had the ion at or beside its site, so that form and level are for an ion that has had no time to diffuse away. Parting into a neutral vacancy and a distant ion is often lower, and is estimated apart, where both were calculated. That adds the vacancy's formation energy to that of the added ion that is its cell's lowest in r²SCAN, with no interaction or barrier. Charge 0 wasn't searched, since all three traps of one electron that we tested gave it to the band in a larger cell. A hop moves the defect by over 1.5 Å, or changes which anions are bonded to each other. It keeps its charge all the way, and in r²SCAN has a barrier back of at least 0.15 eV. Ways on which the charge leaves for a band weren't aimed at, and don't count. A move of under 2.5 Å counts only if the ion both loses a metal and gains one. Changing places with an O was hardly searched. A hop may only cross the void that it's in, and leaving that can take several times as much, so the lowest doesn't show how mobile it is. Its hops were aimed at places between the film's atoms. Most leave its own site vacant, though an O may move in. Those by way of a second vacancy, which may be far lower, weren't searched. A hop's barrier is r²SCAN's highest saddle over the start, with no zero-point energy or correction for images. Where it has several, those within 0.1 eV of that one were tested too, and some lower ones, as where its prefactor is large. Its rate adds the waiting time over any of them that lengthens the wait by a quarter or more in some method. An untested one may still be the slowest. A rate is along that one way, and counts no time in any minimum but the start. A hop's end may fall further. A single hop may be undone, so these aren't the activation energies of diffusion. A hop is a site's lowest of its sort in r²SCAN, even where the defect would sooner ionise. A site has no value where none of that sort was converged, and may have none where its search suggests a lower one, so those that have one needn't be typical. Nor has it one in a method in which the hop is shallow, with a filled level at its start or a counted saddle over the conduction edge or within 0.3 eV of it. Of a site's hops that end with the same sort of bonds among anions, only the lowest counts, and none does where a lower way was left unjoined. Two sites that lead to one form and hop count once. The methods share their sites, so they can agree on a difference that is only the sites' scatter. At 14 sites of seven such defects in two compositions, r²SCAN's search was repeated with about twice the starts and paths. Two, of F and Cl in an O's place, found lower starts and hadn't ended. Of the others' 14 lowest barriers, eight stayed within 0.05 eV, and six fell, by 3 to 23%, so a lower hop is often missed. Converged again in cells four times as large, in r²SCAN at the lower cutoff, 13 barriers moved by 0.06 eV (root mean square; 4% of their mean), and one of them by about 20%. Another, which moves 26 atoms, didn't converge there. At the same structures, 94 r²SCAN barriers, none of them O₂'s, differed in VASP by 0.05 eV (root mean square; 4% of their mean), and the oxide ion's by 9%. Against the RPA at the same structures, 131 barriers of F, Cl, N₂ and the oxide ion differed by 8% in r²SCAN, 4% in HSE06, 5% in DD-PBE0 and 14% in HISS (root mean squares, over their mean of 1.3 eV). These defects' prefactors weren't tested, and nor was the harmonic approximation. We know of no measured barrier or rate that is surely this defect's, so these values are unchecked."], "members": [{"member": "In:Ga:Zn = 2:1:1, cooled at 10 K/ps", "note": "Over 13 of 16 sites, with a standard error of about 0.17.", "r²SCAN": 1.78, "HSE06": 1.85, "DD-PBE0": 1.87, "HISS": 2.03, "HSE06, relaxed": 1.85}, {"member": "In:Ga:Zn = 1:2:1, cooled at 10 K/ps", "note": "Over 14 of 16 sites, with a standard error of about 0.11.", "r²SCAN": 1.74, "HSE06": 1.8, "DD-PBE0": 1.83, "HISS": 1.94, "HSE06, relaxed": 1.8}], "agreement": {"margin": 0.24, "all methods": {"on_each_member's_sign": {"agree": 2, "disagree": 0}, "on_each_pair's_order": {"agree": 0, "disagree": 0, "too_close_to_tell": 1}}, "HSE06 against r²SCAN": {"on_each_member's_sign": {"agree": 2, "disagree": 0}, "on_each_pair's_order": {"agree": 0, "disagree": 0, "too_close_to_tell": 1}, "mean_difference": 0.065, "mean_absolute_difference_as_percent_of_the_mean_size": 3.7, "mean_absolute_difference_in_changes_between_members_as_percent_of_their_mean_size": null}, "DD-PBE0 against r²SCAN": {"on_each_member's_sign": {"agree": 2, "disagree": 0}, "on_each_pair's_order": {"agree": 0, "disagree": 0, "too_close_to_tell": 1}, "mean_difference": 0.09, "mean_absolute_difference_as_percent_of_the_mean_size": 5.1, "mean_absolute_difference_in_changes_between_members_as_percent_of_their_mean_size": null}, "HISS against r²SCAN": {"on_each_member's_sign": {"agree": 2, "disagree": 0}, "on_each_pair's_order": {"agree": 0, "disagree": 0, "too_close_to_tell": 1}, "mean_difference": 0.225, "mean_absolute_difference_as_percent_of_the_mean_size": 12.8, "mean_absolute_difference_in_changes_between_members_as_percent_of_their_mean_size": null}, "HSE06, relaxed against r²SCAN": {"on_each_member's_sign": {"agree": 2, "disagree": 0}, "on_each_pair's_order": {"agree": 0, "disagree": 0, "too_close_to_tell": 1}, "mean_difference": 0.065, "mean_absolute_difference_as_percent_of_the_mean_size": 3.7, "mean_absolute_difference_in_changes_between_members_as_percent_of_their_mean_size": null}}}, {"quantity": "the mean over sites of log10 of the rate per second of the lowest hop found at charge +1 (F moves to another place), at 400 °C", "methods_and_checks": ["Plane-wave PAW DFT in our DFT code, in periodic amorphous cells of about 72 metal atoms that a learned potential quenched and r²SCAN relaxed. r²SCAN found the structures, and the hybrids are single points there. DD-PBE0 has 1/ε∞ of exact exchange, and HISS is a double range-separated hybrid. Each site is an O that was chosen at random, apart from its cell's others. \"HSE06, relaxed\" is no single point, but has each structure converged again in HSE06. At each charge DFT relaxed starting structures about the site. Where a first round of those gave a form of the wanted sort, with an even number of electrons, a learned potential proposed more. The lowest form of that sort was taken, which needn't be the lowest in the cell. Where hops were searched, it then settled, step by step, into any lower minimum that it reaches with its charge kept, either over less than 0.2 eV or, if that minimum is no hop away, by a way no higher than its lowest hop. The film wasn't annealed about it. At +1 it's the ion F⁻ at the chosen O's site, or within 2.5 Å of it. At −1, r²SCAN searched for a form that traps two further electrons on metals, of which one lies within 4.2 Å of that site or of the ion. Where there is none, or the level (+1/−1) lies over the conduction edge, it's a shallow donor as far as this search shows, and any such trap is at most metastable. Its starts had the ion at or beside its site, so that form and level are for an ion that has had no time to diffuse away. Parting into a neutral vacancy and a distant ion is often lower, and is estimated apart, where both were calculated. That adds the vacancy's formation energy to that of the added ion that is its cell's lowest in r²SCAN, with no interaction or barrier. Charge 0 wasn't searched, since all three traps of one electron that we tested gave it to the band in a larger cell. A hop moves the defect by over 1.5 Å, or changes which anions are bonded to each other. It keeps its charge all the way, and in r²SCAN has a barrier back of at least 0.15 eV. Ways on which the charge leaves for a band weren't aimed at, and don't count. A move of under 2.5 Å counts only if the ion both loses a metal and gains one. Changing places with an O was hardly searched. A hop may only cross the void that it's in, and leaving that can take several times as much, so the lowest doesn't show how mobile it is. Its hops were aimed at places between the film's atoms. Most leave its own site vacant, though an O may move in. Those by way of a second vacancy, which may be far lower, weren't searched. A hop's barrier is r²SCAN's highest saddle over the start, with no zero-point energy or correction for images. Where it has several, those within 0.1 eV of that one were tested too, and some lower ones, as where its prefactor is large. Its rate adds the waiting time over any of them that lengthens the wait by a quarter or more in some method. An untested one may still be the slowest. A rate is along that one way, and counts no time in any minimum but the start. A hop's end may fall further. A single hop may be undone, so these aren't the activation energies of diffusion. A hop is a site's lowest of its sort in r²SCAN, even where the defect would sooner ionise. A site has no value where none of that sort was converged, and may have none where its search suggests a lower one, so those that have one needn't be typical. Nor has it one in a method in which the hop is shallow, with a filled level at its start or a counted saddle over the conduction edge or within 0.3 eV of it. Of a site's hops that end with the same sort of bonds among anions, only the lowest counts, and none does where a lower way was left unjoined. Rates are from harmonic transition-state theory with quantum modes and no thermal expansion, times Skodje and Truhlar's tunnelling factor for a parabolic barrier. A prefactor is one saddle's rate divided by exp(−barrier/kT), so it includes the zero-point energy, which the barrier leaves out. Every method's rate has r²SCAN's prefactor, in which any other mode within 15 cm⁻¹ of zero counts as 15. Two sites that lead to one form and hop count once. The methods share their sites, so they can agree on a difference that is only the sites' scatter. At 14 sites of seven such defects in two compositions, r²SCAN's search was repeated with about twice the starts and paths. Two, of F and Cl in an O's place, found lower starts and hadn't ended. Of the others' 14 lowest barriers, eight stayed within 0.05 eV, and six fell, by 3 to 23%, so a lower hop is often missed. Converged again in cells four times as large, in r²SCAN at the lower cutoff, 13 barriers moved by 0.06 eV (root mean square; 4% of their mean), and one of them by about 20%. Another, which moves 26 atoms, didn't converge there. At the same structures, 94 r²SCAN barriers, none of them O₂'s, differed in VASP by 0.05 eV (root mean square; 4% of their mean), and the oxide ion's by 9%. Against the RPA at the same structures, 131 barriers of F, Cl, N₂ and the oxide ion differed by 8% in r²SCAN, 4% in HSE06, 5% in DD-PBE0 and 14% in HISS (root mean squares, over their mean of 1.3 eV). These defects' prefactors weren't tested, and nor was the harmonic approximation. We know of no measured barrier or rate that is surely this defect's, so these values are unchecked."], "members": [{"member": "In:Ga:Zn = 2:1:1, cooled at 10 K/ps", "note": "Over 13 of 16 sites, with a standard error of about 1.19.", "r²SCAN": 0.3, "HSE06": -0.3, "DD-PBE0": -0.4, "HISS": -1.6, "HSE06, relaxed": -0.3}, {"member": "In:Ga:Zn = 1:2:1, cooled at 10 K/ps", "note": "Over 14 of 16 sites, with a standard error of about 0.89.", "r²SCAN": 0.3, "HSE06": -0.2, "DD-PBE0": -0.4, "HISS": -1.2, "HSE06, relaxed": -0.2}], "agreement": {"margin": 1.68, "all methods": {"on_each_member's_sign": {"agree": 0, "disagree": 0, "too_close_to_tell": 2}, "on_each_pair's_order": {"agree": 0, "disagree": 0, "too_close_to_tell": 1}}, "HSE06 against r²SCAN": {"on_each_member's_sign": {"agree": 0, "disagree": 0, "too_close_to_tell": 2}, "on_each_pair's_order": {"agree": 0, "disagree": 0, "too_close_to_tell": 1}, "mean_difference": -0.55, "mean_absolute_difference_as_percent_of_the_mean_size": null, "mean_absolute_difference_in_changes_between_members_as_percent_of_their_mean_size": null}, "DD-PBE0 against r²SCAN": {"on_each_member's_sign": {"agree": 0, "disagree": 0, "too_close_to_tell": 2}, "on_each_pair's_order": {"agree": 0, "disagree": 0, "too_close_to_tell": 1}, "mean_difference": -0.7, "mean_absolute_difference_as_percent_of_the_mean_size": null, "mean_absolute_difference_in_changes_between_members_as_percent_of_their_mean_size": null}, "HISS against r²SCAN": {"on_each_member's_sign": {"agree": 0, "disagree": 0, "too_close_to_tell": 2}, "on_each_pair's_order": {"agree": 0, "disagree": 0, "too_close_to_tell": 1}, "mean_difference": -1.7, "mean_absolute_difference_as_percent_of_the_mean_size": null, "mean_absolute_difference_in_changes_between_members_as_percent_of_their_mean_size": null}, "HSE06, relaxed against r²SCAN": {"on_each_member's_sign": {"agree": 0, "disagree": 0, "too_close_to_tell": 2}, "on_each_pair's_order": {"agree": 0, "disagree": 0, "too_close_to_tell": 1}, "mean_difference": -0.55, "mean_absolute_difference_as_percent_of_the_mean_size": null, "mean_absolute_difference_in_changes_between_members_as_percent_of_their_mean_size": null}}}, {"quantity": "the mean over sites of the level (+1/−1) from the conduction edge, in eV", "methods_and_checks": ["Plane-wave PAW DFT in our DFT code, in periodic amorphous cells of about 72 metal atoms that a learned potential quenched and r²SCAN relaxed. r²SCAN found the structures, and the hybrids are single points there. DD-PBE0 has 1/ε∞ of exact exchange, and HISS is a double range-separated hybrid. Each site is an O that was chosen at random, apart from its cell's others. \"HSE06, relaxed\" is no single point, but has each structure converged again in HSE06. At each charge DFT relaxed starting structures about the site. Where a first round of those gave a form of the wanted sort, with an even number of electrons, a learned potential proposed more. The lowest form of that sort was taken, which needn't be the lowest in the cell. Where hops were searched, it then settled, step by step, into any lower minimum that it reaches with its charge kept, either over less than 0.2 eV or, if that minimum is no hop away, by a way no higher than its lowest hop. The film wasn't annealed about it. At +1 it's the ion F⁻ at the chosen O's site, or within 2.5 Å of it. At −1, r²SCAN searched for a form that traps two further electrons on metals, of which one lies within 4.2 Å of that site or of the ion. Where there is none, or the level (+1/−1) lies over the conduction edge, it's a shallow donor as far as this search shows, and any such trap is at most metastable. Its starts had the ion at or beside its site, so that form and level are for an ion that has had no time to diffuse away. Parting into a neutral vacancy and a distant ion is often lower, and is estimated apart, where both were calculated. That adds the vacancy's formation energy to that of the added ion that is its cell's lowest in r²SCAN, with no interaction or barrier. Charge 0 wasn't searched, since all three traps of one electron that we tested gave it to the band in a larger cell. A formation energy has the Fermi level at the same method's conduction edge, counts F from ½F₂ and O from ½O₂ at rest, and has Kumagai and Oba's correction for a charge's images. A level (q/q′) is the Fermi level at which those charges' lowest forms tie. Unless they say otherwise, levels are counted from the same method's conduction edge in the perfect cell, with its atoms at rest, so a positive one is in the band. The valence edge is that cell's highest filled level, and a level under it means that the holes would rather be in the band. Two charges' forms may lie at different places, and what is calculated from both then includes the energy of that move. A site that has no such form, as one that traps nothing, has no value. Two sites that lead to one form count once. The methods share their sites, so they can agree on a difference that is only the sites' scatter. At 30 sites of ten such defects in three compositions, r²SCAN's search was repeated with up to twice the starts and other random shakes. Of their 55 forms, 51 kept their energy within 0.05 eV. The other four differed by 0.3 to 0.5 eV (20 to 35% of r²SCAN's mean gap), two each way, so a search can miss a lower form. The two that fell were among the five traps beside F or Cl, so the level (+1/−1) may well be too high, there by 0.15 eV. In cells four times as large, relaxed again in r²SCAN at the lower cutoff and with no new search, 55 formation energies moved by 0.13 eV, and 39 levels by 0.12 (root mean squares; both about 9% of that gap). Those of charged added O, of two holes and of two trapped electrons moved by up to 0.5. At the same structures, 16 r²SCAN levels differed in VASP by 0.04 eV, and 47 formation energies by 0.08 (root mean squares; 3 and 6% of that gap). From each method's conduction edge, 27 two-electron levels of added O, and of N, F or Cl in an O's place, lay on average 0.60 eV higher in r²SCAN than in the RPA with G₀W₀'s edge, and 0.42 higher in HSE06 (20 and 14% of G₀W₀'s gap). DD-PBE0's and HISS's differed from the RPA's by 2 and 4% of it (root mean squares). No energy or level of this defect in an amorphous film was compared with a measurement, so those and their trends with composition are unchecked. In crystals, the enthalpies of making ZnF₂ and GaF₃ from their metals' oxides and F₂, with O₂ given off, were compared with measured ones, at 298 K and with r²SCAN's harmonic modes. HSE06's were 2.5% off (0.05 eV for each F; a root mean square), within our bar of 0.2 eV, r²SCAN's and DD-PBE0's 3%, and HISS's 6%. In crystalline In₂O₃ and ZnO, r²SCAN's search found no form that traps further electrons. That agrees with measured films of In₂O₃ and (Mg,Zn)O, in which F is a shallow donor, though most of their F gives no carrier. HSE06's gap of amorphous InGaZnO₄ is 21% under measured ones, and DD-PBE0's and HISS's are 8 to 9% over."], "members": [{"member": "In:Ga:Zn = 2:1:1, cooled at 10 K/ps", "note": "Over 13 of 16 sites, with a standard error of about 0.10. It leaves out the 1 at which r²SCAN found no trap. At 9 of the 13 the trap is shallow in r²SCAN, and a larger cell may not hold it. Hops were searched at 16 sites, which lets a form settle lower.", "r²SCAN": 1.02, "HSE06": 0.86, "DD-PBE0": 0.51, "HISS": 0.61, "HSE06, relaxed": 0.81}, {"member": "In:Ga:Zn = 1:2:1, cooled at 10 K/ps", "note": "Over 16 of 16 sites, with a standard error of about 0.06. At 10 of the 16 the trap is shallow in r²SCAN, and a larger cell may not hold it. Hops were searched at 15 sites, which lets a form settle lower.", "r²SCAN": 0.74, "HSE06": 0.55, "DD-PBE0": 0.13, "HISS": 0.29, "HSE06, relaxed": 0.51}], "agreement": {"margin": 0.14, "all methods": {"on_each_member's_sign": {"agree": 1, "disagree": 0, "too_close_to_tell": 1}, "on_each_pair's_order": {"agree": 1, "disagree": 0}}, "HSE06 against r²SCAN": {"on_each_member's_sign": {"agree": 2, "disagree": 0}, "on_each_pair's_order": {"agree": 1, "disagree": 0}, "mean_difference": -0.175, "mean_absolute_difference_as_percent_of_the_mean_size": 19.9, "mean_absolute_difference_in_changes_between_members_as_percent_of_their_mean_size": 10.7}, "DD-PBE0 against r²SCAN": {"on_each_member's_sign": {"agree": 1, "disagree": 0, "too_close_to_tell": 1}, "on_each_pair's_order": {"agree": 1, "disagree": 0}, "mean_difference": -0.56, "mean_absolute_difference_as_percent_of_the_mean_size": 63.6, "mean_absolute_difference_in_changes_between_members_as_percent_of_their_mean_size": 35.7}, "HISS against r²SCAN": {"on_each_member's_sign": {"agree": 2, "disagree": 0}, "on_each_pair's_order": {"agree": 1, "disagree": 0}, "mean_difference": -0.43, "mean_absolute_difference_as_percent_of_the_mean_size": 48.9, "mean_absolute_difference_in_changes_between_members_as_percent_of_their_mean_size": 14.3}, "HSE06, relaxed against r²SCAN": {"on_each_member's_sign": {"agree": 2, "disagree": 0}, "on_each_pair's_order": {"agree": 1, "disagree": 0}, "mean_difference": -0.22, "mean_absolute_difference_as_percent_of_the_mean_size": 25.0, "mean_absolute_difference_in_changes_between_members_as_percent_of_their_mean_size": 7.1}}}, {"quantity": "the mean over sites of the formation energy at charge +1, in eV", "methods_and_checks": ["Plane-wave PAW DFT in our DFT code, in periodic amorphous cells of about 72 metal atoms that a learned potential quenched and r²SCAN relaxed. r²SCAN found the structures, and the hybrids are single points there. DD-PBE0 has 1/ε∞ of exact exchange, and HISS is a double range-separated hybrid. Each site is an O that was chosen at random, apart from its cell's others. \"HSE06, relaxed\" is no single point, but has each structure converged again in HSE06. At each charge DFT relaxed starting structures about the site. Where a first round of those gave a form of the wanted sort, with an even number of electrons, a learned potential proposed more. The lowest form of that sort was taken, which needn't be the lowest in the cell. Where hops were searched, it then settled, step by step, into any lower minimum that it reaches with its charge kept, either over less than 0.2 eV or, if that minimum is no hop away, by a way no higher than its lowest hop. The film wasn't annealed about it. At +1 it's the ion F⁻ at the chosen O's site, or within 2.5 Å of it. At −1, r²SCAN searched for a form that traps two further electrons on metals, of which one lies within 4.2 Å of that site or of the ion. Where there is none, or the level (+1/−1) lies over the conduction edge, it's a shallow donor as far as this search shows, and any such trap is at most metastable. Its starts had the ion at or beside its site, so that form and level are for an ion that has had no time to diffuse away. Parting into a neutral vacancy and a distant ion is often lower, and is estimated apart, where both were calculated. That adds the vacancy's formation energy to that of the added ion that is its cell's lowest in r²SCAN, with no interaction or barrier. Charge 0 wasn't searched, since all three traps of one electron that we tested gave it to the band in a larger cell. A formation energy has the Fermi level at the same method's conduction edge, counts F from ½F₂ and O from ½O₂ at rest, and has Kumagai and Oba's correction for a charge's images. A level (q/q′) is the Fermi level at which those charges' lowest forms tie. Unless they say otherwise, levels are counted from the same method's conduction edge in the perfect cell, with its atoms at rest, so a positive one is in the band. The valence edge is that cell's highest filled level, and a level under it means that the holes would rather be in the band. Two charges' forms may lie at different places, and what is calculated from both then includes the energy of that move. A site that has no such form, as one that traps nothing, has no value. Two sites that lead to one form count once. The methods share their sites, so they can agree on a difference that is only the sites' scatter. At 30 sites of ten such defects in three compositions, r²SCAN's search was repeated with up to twice the starts and other random shakes. Of their 55 forms, 51 kept their energy within 0.05 eV. The other four differed by 0.3 to 0.5 eV (20 to 35% of r²SCAN's mean gap), two each way, so a search can miss a lower form. The two that fell were among the five traps beside F or Cl, so the level (+1/−1) may well be too high, there by 0.15 eV. In cells four times as large, relaxed again in r²SCAN at the lower cutoff and with no new search, 55 formation energies moved by 0.13 eV, and 39 levels by 0.12 (root mean squares; both about 9% of that gap). Those of charged added O, of two holes and of two trapped electrons moved by up to 0.5. At the same structures, 16 r²SCAN levels differed in VASP by 0.04 eV, and 47 formation energies by 0.08 (root mean squares; 3 and 6% of that gap). From each method's conduction edge, 27 two-electron levels of added O, and of N, F or Cl in an O's place, lay on average 0.60 eV higher in r²SCAN than in the RPA with G₀W₀'s edge, and 0.42 higher in HSE06 (20 and 14% of G₀W₀'s gap). DD-PBE0's and HISS's differed from the RPA's by 2 and 4% of it (root mean squares). No energy or level of this defect in an amorphous film was compared with a measurement, so those and their trends with composition are unchecked. In crystals, the enthalpies of making ZnF₂ and GaF₃ from their metals' oxides and F₂, with O₂ given off, were compared with measured ones, at 298 K and with r²SCAN's harmonic modes. HSE06's were 2.5% off (0.05 eV for each F; a root mean square), within our bar of 0.2 eV, r²SCAN's and DD-PBE0's 3%, and HISS's 6%. In crystalline In₂O₃ and ZnO, r²SCAN's search found no form that traps further electrons. That agrees with measured films of In₂O₃ and (Mg,Zn)O, in which F is a shallow donor, though most of their F gives no carrier. HSE06's gap of amorphous InGaZnO₄ is 21% under measured ones, and DD-PBE0's and HISS's are 8 to 9% over."], "members": [{"member": "In:Ga:Zn = 2:1:1, cooled at 10 K/ps", "note": "Over 16 of 16 sites, with a standard error of about 0.11. At 1 of the 16 sites r²SCAN found no trap for further electrons at the defect. Hops were searched at 16 sites, which lets a form settle lower.", "r²SCAN": -1.19, "HSE06": -0.98, "DD-PBE0": -0.62, "HISS": -0.6, "HSE06, relaxed": -0.93}, {"member": "In:Ga:Zn = 1:2:1, cooled at 10 K/ps", "note": "Over 16 of 16 sites, with a standard error of about 0.07. Hops were searched at 15 sites, which lets a form settle lower.", "r²SCAN": -1.01, "HSE06": -0.8, "DD-PBE0": -0.38, "HISS": -0.48, "HSE06, relaxed": -0.76}], "agreement": {"margin": 0.15, "all methods": {"on_each_member's_sign": {"agree": 2, "disagree": 0}, "on_each_pair's_order": {"agree": 0, "disagree": 0, "too_close_to_tell": 1}}, "HSE06 against r²SCAN": {"on_each_member's_sign": {"agree": 2, "disagree": 0}, "on_each_pair's_order": {"agree": 1, "disagree": 0}, "mean_difference": 0.21, "mean_absolute_difference_as_percent_of_the_mean_size": 19.1, "mean_absolute_difference_in_changes_between_members_as_percent_of_their_mean_size": 0.0}, "DD-PBE0 against r²SCAN": {"on_each_member's_sign": {"agree": 2, "disagree": 0}, "on_each_pair's_order": {"agree": 1, "disagree": 0}, "mean_difference": 0.6, "mean_absolute_difference_as_percent_of_the_mean_size": 54.5, "mean_absolute_difference_in_changes_between_members_as_percent_of_their_mean_size": 33.3}, "HISS against r²SCAN": {"on_each_member's_sign": {"agree": 2, "disagree": 0}, "on_each_pair's_order": {"agree": 0, "disagree": 0, "too_close_to_tell": 1}, "mean_difference": 0.56, "mean_absolute_difference_as_percent_of_the_mean_size": 50.9, "mean_absolute_difference_in_changes_between_members_as_percent_of_their_mean_size": 33.3}, "HSE06, relaxed against r²SCAN": {"on_each_member's_sign": {"agree": 2, "disagree": 0}, "on_each_pair's_order": {"agree": 1, "disagree": 0}, "mean_difference": 0.255, "mean_absolute_difference_as_percent_of_the_mean_size": 23.2, "mean_absolute_difference_in_changes_between_members_as_percent_of_their_mean_size": 5.6}}}, {"quantity": "the mean over sites of the formation energy at charge −1, in eV", "methods_and_checks": ["Plane-wave PAW DFT in our DFT code, in periodic amorphous cells of about 72 metal atoms that a learned potential quenched and r²SCAN relaxed. r²SCAN found the structures, and the hybrids are single points there. DD-PBE0 has 1/ε∞ of exact exchange, and HISS is a double range-separated hybrid. Each site is an O that was chosen at random, apart from its cell's others. \"HSE06, relaxed\" is no single point, but has each structure converged again in HSE06. At each charge DFT relaxed starting structures about the site. Where a first round of those gave a form of the wanted sort, with an even number of electrons, a learned potential proposed more. The lowest form of that sort was taken, which needn't be the lowest in the cell. Where hops were searched, it then settled, step by step, into any lower minimum that it reaches with its charge kept, either over less than 0.2 eV or, if that minimum is no hop away, by a way no higher than its lowest hop. The film wasn't annealed about it. At +1 it's the ion F⁻ at the chosen O's site, or within 2.5 Å of it. At −1, r²SCAN searched for a form that traps two further electrons on metals, of which one lies within 4.2 Å of that site or of the ion. Where there is none, or the level (+1/−1) lies over the conduction edge, it's a shallow donor as far as this search shows, and any such trap is at most metastable. Its starts had the ion at or beside its site, so that form and level are for an ion that has had no time to diffuse away. Parting into a neutral vacancy and a distant ion is often lower, and is estimated apart, where both were calculated. That adds the vacancy's formation energy to that of the added ion that is its cell's lowest in r²SCAN, with no interaction or barrier. Charge 0 wasn't searched, since all three traps of one electron that we tested gave it to the band in a larger cell. A formation energy has the Fermi level at the same method's conduction edge, counts F from ½F₂ and O from ½O₂ at rest, and has Kumagai and Oba's correction for a charge's images. A level (q/q′) is the Fermi level at which those charges' lowest forms tie. Unless they say otherwise, levels are counted from the same method's conduction edge in the perfect cell, with its atoms at rest, so a positive one is in the band. The valence edge is that cell's highest filled level, and a level under it means that the holes would rather be in the band. Two charges' forms may lie at different places, and what is calculated from both then includes the energy of that move. A site that has no such form, as one that traps nothing, has no value. Two sites that lead to one form count once. The methods share their sites, so they can agree on a difference that is only the sites' scatter. At 30 sites of ten such defects in three compositions, r²SCAN's search was repeated with up to twice the starts and other random shakes. Of their 55 forms, 51 kept their energy within 0.05 eV. The other four differed by 0.3 to 0.5 eV (20 to 35% of r²SCAN's mean gap), two each way, so a search can miss a lower form. The two that fell were among the five traps beside F or Cl, so the level (+1/−1) may well be too high, there by 0.15 eV. In cells four times as large, relaxed again in r²SCAN at the lower cutoff and with no new search, 55 formation energies moved by 0.13 eV, and 39 levels by 0.12 (root mean squares; both about 9% of that gap). Those of charged added O, of two holes and of two trapped electrons moved by up to 0.5. At the same structures, 16 r²SCAN levels differed in VASP by 0.04 eV, and 47 formation energies by 0.08 (root mean squares; 3 and 6% of that gap). From each method's conduction edge, 27 two-electron levels of added O, and of N, F or Cl in an O's place, lay on average 0.60 eV higher in r²SCAN than in the RPA with G₀W₀'s edge, and 0.42 higher in HSE06 (20 and 14% of G₀W₀'s gap). DD-PBE0's and HISS's differed from the RPA's by 2 and 4% of it (root mean squares). No energy or level of this defect in an amorphous film was compared with a measurement, so those and their trends with composition are unchecked. In crystals, the enthalpies of making ZnF₂ and GaF₃ from their metals' oxides and F₂, with O₂ given off, were compared with measured ones, at 298 K and with r²SCAN's harmonic modes. HSE06's were 2.5% off (0.05 eV for each F; a root mean square), within our bar of 0.2 eV, r²SCAN's and DD-PBE0's 3%, and HISS's 6%. In crystalline In₂O₃ and ZnO, r²SCAN's search found no form that traps further electrons. That agrees with measured films of In₂O₃ and (Mg,Zn)O, in which F is a shallow donor, though most of their F gives no carrier. HSE06's gap of amorphous InGaZnO₄ is 21% under measured ones, and DD-PBE0's and HISS's are 8 to 9% over."], "members": [{"member": "In:Ga:Zn = 2:1:1, cooled at 10 K/ps", "note": "Over 13 of 16 sites, with a standard error of about 0.26. At 1 of the 16 sites r²SCAN found no trap for further electrons at the defect. At 9 of the 13 the trap is shallow in r²SCAN, and a larger cell may not hold it. Hops were searched at 16 sites, which lets a form settle lower.", "r²SCAN": 0.82, "HSE06": 0.71, "DD-PBE0": 0.37, "HISS": 0.58, "HSE06, relaxed": 0.65}, {"member": "In:Ga:Zn = 1:2:1, cooled at 10 K/ps", "note": "Over 16 of 16 sites, with a standard error of about 0.09. At 10 of the 16 the trap is shallow in r²SCAN, and a larger cell may not hold it. Hops were searched at 15 sites, which lets a form settle lower.", "r²SCAN": 0.46, "HSE06": 0.3, "DD-PBE0": -0.12, "HISS": 0.11, "HSE06, relaxed": 0.26}], "agreement": {"margin": 0.37, "all methods": {"on_each_member's_sign": {"agree": 0, "disagree": 0, "too_close_to_tell": 2}, "on_each_pair's_order": {"agree": 0, "disagree": 0, "too_close_to_tell": 1}}, "HSE06 against r²SCAN": {"on_each_member's_sign": {"agree": 1, "disagree": 0, "too_close_to_tell": 1}, "on_each_pair's_order": {"agree": 0, "disagree": 0, "too_close_to_tell": 1}, "mean_difference": -0.135, "mean_absolute_difference_as_percent_of_the_mean_size": 21.1, "mean_absolute_difference_in_changes_between_members_as_percent_of_their_mean_size": null}, "DD-PBE0 against r²SCAN": {"on_each_member's_sign": {"agree": 0, "disagree": 0, "too_close_to_tell": 2}, "on_each_pair's_order": {"agree": 0, "disagree": 0, "too_close_to_tell": 1}, "mean_difference": -0.515, "mean_absolute_difference_as_percent_of_the_mean_size": 80.5, "mean_absolute_difference_in_changes_between_members_as_percent_of_their_mean_size": null}, "HISS against r²SCAN": {"on_each_member's_sign": {"agree": 1, "disagree": 0, "too_close_to_tell": 1}, "on_each_pair's_order": {"agree": 0, "disagree": 0, "too_close_to_tell": 1}, "mean_difference": -0.295, "mean_absolute_difference_as_percent_of_the_mean_size": 46.1, "mean_absolute_difference_in_changes_between_members_as_percent_of_their_mean_size": null}, "HSE06, relaxed against r²SCAN": {"on_each_member's_sign": {"agree": 1, "disagree": 0, "too_close_to_tell": 1}, "on_each_pair's_order": {"agree": 0, "disagree": 0, "too_close_to_tell": 1}, "mean_difference": -0.185, "mean_absolute_difference_as_percent_of_the_mean_size": 28.9, "mean_absolute_difference_in_changes_between_members_as_percent_of_their_mean_size": null}}}, {"quantity": "the mean over sites of the Fermi level at which the ion at charge +1 would take two electrons and part into a neutral vacancy and a distant ion, from the conduction edge, in eV", "methods_and_checks": ["Plane-wave PAW DFT in our DFT code, in periodic amorphous cells of about 72 metal atoms that a learned potential quenched and r²SCAN relaxed. r²SCAN found the structures, and the hybrids are single points there. DD-PBE0 has 1/ε∞ of exact exchange, and HISS is a double range-separated hybrid. Each site is an O that was chosen at random, apart from its cell's others. \"HSE06, relaxed\" is no single point, but has each structure converged again in HSE06. At each charge DFT relaxed starting structures about the site. Where a first round of those gave a form of the wanted sort, with an even number of electrons, a learned potential proposed more. The lowest form of that sort was taken, which needn't be the lowest in the cell. Where hops were searched, it then settled, step by step, into any lower minimum that it reaches with its charge kept, either over less than 0.2 eV or, if that minimum is no hop away, by a way no higher than its lowest hop. The film wasn't annealed about it. At +1 it's the ion F⁻ at the chosen O's site, or within 2.5 Å of it. At −1, r²SCAN searched for a form that traps two further electrons on metals, of which one lies within 4.2 Å of that site or of the ion. Where there is none, or the level (+1/−1) lies over the conduction edge, it's a shallow donor as far as this search shows, and any such trap is at most metastable. Its starts had the ion at or beside its site, so that form and level are for an ion that has had no time to diffuse away. Parting into a neutral vacancy and a distant ion is often lower, and is estimated apart, where both were calculated. That adds the vacancy's formation energy to that of the added ion that is its cell's lowest in r²SCAN, with no interaction or barrier. Charge 0 wasn't searched, since all three traps of one electron that we tested gave it to the band in a larger cell. A formation energy has the Fermi level at the same method's conduction edge, counts F from ½F₂ and O from ½O₂ at rest, and has Kumagai and Oba's correction for a charge's images. A level (q/q′) is the Fermi level at which those charges' lowest forms tie. Unless they say otherwise, levels are counted from the same method's conduction edge in the perfect cell, with its atoms at rest, so a positive one is in the band. The valence edge is that cell's highest filled level, and a level under it means that the holes would rather be in the band. Two charges' forms may lie at different places, and what is calculated from both then includes the energy of that move. A site that has no such form, as one that traps nothing, has no value. Two sites that lead to one form count once. The methods share their sites, so they can agree on a difference that is only the sites' scatter. At 30 sites of ten such defects in three compositions, r²SCAN's search was repeated with up to twice the starts and other random shakes. Of their 55 forms, 51 kept their energy within 0.05 eV. The other four differed by 0.3 to 0.5 eV (20 to 35% of r²SCAN's mean gap), two each way, so a search can miss a lower form. The two that fell were among the five traps beside F or Cl, so the level (+1/−1) may well be too high, there by 0.15 eV. In cells four times as large, relaxed again in r²SCAN at the lower cutoff and with no new search, 55 formation energies moved by 0.13 eV, and 39 levels by 0.12 (root mean squares; both about 9% of that gap). Those of charged added O, of two holes and of two trapped electrons moved by up to 0.5. At the same structures, 16 r²SCAN levels differed in VASP by 0.04 eV, and 47 formation energies by 0.08 (root mean squares; 3 and 6% of that gap). From each method's conduction edge, 27 two-electron levels of added O, and of N, F or Cl in an O's place, lay on average 0.60 eV higher in r²SCAN than in the RPA with G₀W₀'s edge, and 0.42 higher in HSE06 (20 and 14% of G₀W₀'s gap). DD-PBE0's and HISS's differed from the RPA's by 2 and 4% of it (root mean squares). No energy or level of this defect in an amorphous film was compared with a measurement, so those and their trends with composition are unchecked. In crystals, the enthalpies of making ZnF₂ and GaF₃ from their metals' oxides and F₂, with O₂ given off, were compared with measured ones, at 298 K and with r²SCAN's harmonic modes. HSE06's were 2.5% off (0.05 eV for each F; a root mean square), within our bar of 0.2 eV, r²SCAN's and DD-PBE0's 3%, and HISS's 6%. In crystalline In₂O₃ and ZnO, r²SCAN's search found no form that traps further electrons. That agrees with measured films of In₂O₃ and (Mg,Zn)O, in which F is a shallow donor, though most of their F gives no carrier. HSE06's gap of amorphous InGaZnO₄ is 21% under measured ones, and DD-PBE0's and HISS's are 8 to 9% over."], "members": [{"member": "In:Ga:Zn = 2:1:1, cooled at 10 K/ps", "note": "Over 13 of 16 sites, with a standard error of about 0.03. Hops were searched at 16 sites, which lets a form settle lower.", "r²SCAN": 0.84, "HSE06": 0.68, "DD-PBE0": 0.32, "HISS": 0.41, "HSE06, relaxed": 0.64}, {"member": "In:Ga:Zn = 1:2:1, cooled at 10 K/ps", "note": "Over 12 of 16 sites, with a standard error of about 0.07. Those that have it needn't be typical. Hops were searched at 15 sites, which lets a form settle lower.", "r²SCAN": 0.7, "HSE06": 0.51, "DD-PBE0": 0.08, "HISS": 0.22, "HSE06, relaxed": 0.47}], "agreement": {"margin": 0.1, "all methods": {"on_each_member's_sign": {"agree": 1, "disagree": 0, "too_close_to_tell": 1}, "on_each_pair's_order": {"agree": 1, "disagree": 0}}, "HSE06 against r²SCAN": {"on_each_member's_sign": {"agree": 2, "disagree": 0}, "on_each_pair's_order": {"agree": 1, "disagree": 0}, "mean_difference": -0.175, "mean_absolute_difference_as_percent_of_the_mean_size": 22.7, "mean_absolute_difference_in_changes_between_members_as_percent_of_their_mean_size": 21.4}, "DD-PBE0 against r²SCAN": {"on_each_member's_sign": {"agree": 1, "disagree": 0, "too_close_to_tell": 1}, "on_each_pair's_order": {"agree": 1, "disagree": 0}, "mean_difference": -0.57, "mean_absolute_difference_as_percent_of_the_mean_size": 74.0, "mean_absolute_difference_in_changes_between_members_as_percent_of_their_mean_size": 71.4}, "HISS against r²SCAN": {"on_each_member's_sign": {"agree": 2, "disagree": 0}, "on_each_pair's_order": {"agree": 1, "disagree": 0}, "mean_difference": -0.455, "mean_absolute_difference_as_percent_of_the_mean_size": 59.1, "mean_absolute_difference_in_changes_between_members_as_percent_of_their_mean_size": 35.7}, "HSE06, relaxed against r²SCAN": {"on_each_member's_sign": {"agree": 2, "disagree": 0}, "on_each_pair's_order": {"agree": 1, "disagree": 0}, "mean_difference": -0.215, "mean_absolute_difference_as_percent_of_the_mean_size": 27.9, "mean_absolute_difference_in_changes_between_members_as_percent_of_their_mean_size": 21.4}}}, {"quantity": "the mean over sites of the energy of filling the same site's vacancy from ½F₂, from charge 0 to +1, with electrons at the conduction edge, in eV", "methods_and_checks": ["Plane-wave PAW DFT in our DFT code, in periodic amorphous cells of about 72 metal atoms that a learned potential quenched and r²SCAN relaxed. r²SCAN found the structures, and the hybrids are single points there. DD-PBE0 has 1/ε∞ of exact exchange, and HISS is a double range-separated hybrid. Each site is an O that was chosen at random, apart from its cell's others. \"HSE06, relaxed\" is no single point, but has each structure converged again in HSE06. At each charge DFT relaxed starting structures about the site. Where a first round of those gave a form of the wanted sort, with an even number of electrons, a learned potential proposed more. The lowest form of that sort was taken, which needn't be the lowest in the cell. Where hops were searched, it then settled, step by step, into any lower minimum that it reaches with its charge kept, either over less than 0.2 eV or, if that minimum is no hop away, by a way no higher than its lowest hop. The film wasn't annealed about it. At +1 it's the ion F⁻ at the chosen O's site, or within 2.5 Å of it. At −1, r²SCAN searched for a form that traps two further electrons on metals, of which one lies within 4.2 Å of that site or of the ion. Where there is none, or the level (+1/−1) lies over the conduction edge, it's a shallow donor as far as this search shows, and any such trap is at most metastable. Its starts had the ion at or beside its site, so that form and level are for an ion that has had no time to diffuse away. Parting into a neutral vacancy and a distant ion is often lower, and is estimated apart, where both were calculated. That adds the vacancy's formation energy to that of the added ion that is its cell's lowest in r²SCAN, with no interaction or barrier. Charge 0 wasn't searched, since all three traps of one electron that we tested gave it to the band in a larger cell. A formation energy has the Fermi level at the same method's conduction edge, counts F from ½F₂ and O from ½O₂ at rest, and has Kumagai and Oba's correction for a charge's images. A level (q/q′) is the Fermi level at which those charges' lowest forms tie. Unless they say otherwise, levels are counted from the same method's conduction edge in the perfect cell, with its atoms at rest, so a positive one is in the band. The valence edge is that cell's highest filled level, and a level under it means that the holes would rather be in the band. Two charges' forms may lie at different places, and what is calculated from both then includes the energy of that move. A site that has no such form, as one that traps nothing, has no value. Two sites that lead to one form count once. The methods share their sites, so they can agree on a difference that is only the sites' scatter. At 30 sites of ten such defects in three compositions, r²SCAN's search was repeated with up to twice the starts and other random shakes. Of their 55 forms, 51 kept their energy within 0.05 eV. The other four differed by 0.3 to 0.5 eV (20 to 35% of r²SCAN's mean gap), two each way, so a search can miss a lower form. The two that fell were among the five traps beside F or Cl, so the level (+1/−1) may well be too high, there by 0.15 eV. In cells four times as large, relaxed again in r²SCAN at the lower cutoff and with no new search, 55 formation energies moved by 0.13 eV, and 39 levels by 0.12 (root mean squares; both about 9% of that gap). Those of charged added O, of two holes and of two trapped electrons moved by up to 0.5. At the same structures, 16 r²SCAN levels differed in VASP by 0.04 eV, and 47 formation energies by 0.08 (root mean squares; 3 and 6% of that gap). From each method's conduction edge, 27 two-electron levels of added O, and of N, F or Cl in an O's place, lay on average 0.60 eV higher in r²SCAN than in the RPA with G₀W₀'s edge, and 0.42 higher in HSE06 (20 and 14% of G₀W₀'s gap). DD-PBE0's and HISS's differed from the RPA's by 2 and 4% of it (root mean squares). No energy or level of this defect in an amorphous film was compared with a measurement, so those and their trends with composition are unchecked. In crystals, the enthalpies of making ZnF₂ and GaF₃ from their metals' oxides and F₂, with O₂ given off, were compared with measured ones, at 298 K and with r²SCAN's harmonic modes. HSE06's were 2.5% off (0.05 eV for each F; a root mean square), within our bar of 0.2 eV, r²SCAN's and DD-PBE0's 3%, and HISS's 6%. In crystalline In₂O₃ and ZnO, r²SCAN's search found no form that traps further electrons. That agrees with measured films of In₂O₃ and (Mg,Zn)O, in which F is a shallow donor, though most of their F gives no carrier. HSE06's gap of amorphous InGaZnO₄ is 21% under measured ones, and DD-PBE0's and HISS's are 8 to 9% over."], "members": [{"member": "In:Ga:Zn = 2:1:1, cooled at 10 K/ps", "note": "Over 15 of 16 sites, with a standard error of about 0.08. Hops were searched at 16 sites, which lets a form settle lower.", "r²SCAN": -4.82, "HSE06": -4.42, "DD-PBE0": -4.11, "HISS": -4.51, "HSE06, relaxed": -4.38}, {"member": "In:Ga:Zn = 1:2:1, cooled at 10 K/ps", "note": "Over 12 of 16 sites, with a standard error of about 0.13. Those that have it needn't be typical. Hops were searched at 15 sites, which lets a form settle lower.", "r²SCAN": -4.75, "HSE06": -4.35, "DD-PBE0": -4.0, "HISS": -4.42, "HSE06, relaxed": -4.32}], "agreement": {"margin": 0.18, "all methods": {"on_each_member's_sign": {"agree": 2, "disagree": 0}, "on_each_pair's_order": {"agree": 0, "disagree": 0, "too_close_to_tell": 1}}, "HSE06 against r²SCAN": {"on_each_member's_sign": {"agree": 2, "disagree": 0}, "on_each_pair's_order": {"agree": 0, "disagree": 0, "too_close_to_tell": 1}, "mean_difference": 0.4, "mean_absolute_difference_as_percent_of_the_mean_size": 8.4, "mean_absolute_difference_in_changes_between_members_as_percent_of_their_mean_size": null}, "DD-PBE0 against r²SCAN": {"on_each_member's_sign": {"agree": 2, "disagree": 0}, "on_each_pair's_order": {"agree": 0, "disagree": 0, "too_close_to_tell": 1}, "mean_difference": 0.73, "mean_absolute_difference_as_percent_of_the_mean_size": 15.3, "mean_absolute_difference_in_changes_between_members_as_percent_of_their_mean_size": null}, "HISS against r²SCAN": {"on_each_member's_sign": {"agree": 2, "disagree": 0}, "on_each_pair's_order": {"agree": 0, "disagree": 0, "too_close_to_tell": 1}, "mean_difference": 0.32, "mean_absolute_difference_as_percent_of_the_mean_size": 6.7, "mean_absolute_difference_in_changes_between_members_as_percent_of_their_mean_size": null}, "HSE06, relaxed against r²SCAN": {"on_each_member's_sign": {"agree": 2, "disagree": 0}, "on_each_pair's_order": {"agree": 0, "disagree": 0, "too_close_to_tell": 1}, "mean_difference": 0.435, "mean_absolute_difference_as_percent_of_the_mean_size": 9.1, "mean_absolute_difference_in_changes_between_members_as_percent_of_their_mean_size": null}}}, {"quantity": "the mean over sites of the energy of filling the same site's vacancy from ½F₂, from charge +2 to +1, with electrons at the conduction edge, in eV", "methods_and_checks": ["Plane-wave PAW DFT in our DFT code, in periodic amorphous cells of about 72 metal atoms that a learned potential quenched and r²SCAN relaxed. r²SCAN found the structures, and the hybrids are single points there. DD-PBE0 has 1/ε∞ of exact exchange, and HISS is a double range-separated hybrid. Each site is an O that was chosen at random, apart from its cell's others. \"HSE06, relaxed\" is no single point, but has each structure converged again in HSE06. At each charge DFT relaxed starting structures about the site. Where a first round of those gave a form of the wanted sort, with an even number of electrons, a learned potential proposed more. The lowest form of that sort was taken, which needn't be the lowest in the cell. Where hops were searched, it then settled, step by step, into any lower minimum that it reaches with its charge kept, either over less than 0.2 eV or, if that minimum is no hop away, by a way no higher than its lowest hop. The film wasn't annealed about it. At +1 it's the ion F⁻ at the chosen O's site, or within 2.5 Å of it. At −1, r²SCAN searched for a form that traps two further electrons on metals, of which one lies within 4.2 Å of that site or of the ion. Where there is none, or the level (+1/−1) lies over the conduction edge, it's a shallow donor as far as this search shows, and any such trap is at most metastable. Its starts had the ion at or beside its site, so that form and level are for an ion that has had no time to diffuse away. Parting into a neutral vacancy and a distant ion is often lower, and is estimated apart, where both were calculated. That adds the vacancy's formation energy to that of the added ion that is its cell's lowest in r²SCAN, with no interaction or barrier. Charge 0 wasn't searched, since all three traps of one electron that we tested gave it to the band in a larger cell. A formation energy has the Fermi level at the same method's conduction edge, counts F from ½F₂ and O from ½O₂ at rest, and has Kumagai and Oba's correction for a charge's images. A level (q/q′) is the Fermi level at which those charges' lowest forms tie. Unless they say otherwise, levels are counted from the same method's conduction edge in the perfect cell, with its atoms at rest, so a positive one is in the band. The valence edge is that cell's highest filled level, and a level under it means that the holes would rather be in the band. Two charges' forms may lie at different places, and what is calculated from both then includes the energy of that move. A site that has no such form, as one that traps nothing, has no value. Two sites that lead to one form count once. The methods share their sites, so they can agree on a difference that is only the sites' scatter. At 30 sites of ten such defects in three compositions, r²SCAN's search was repeated with up to twice the starts and other random shakes. Of their 55 forms, 51 kept their energy within 0.05 eV. The other four differed by 0.3 to 0.5 eV (20 to 35% of r²SCAN's mean gap), two each way, so a search can miss a lower form. The two that fell were among the five traps beside F or Cl, so the level (+1/−1) may well be too high, there by 0.15 eV. In cells four times as large, relaxed again in r²SCAN at the lower cutoff and with no new search, 55 formation energies moved by 0.13 eV, and 39 levels by 0.12 (root mean squares; both about 9% of that gap). Those of charged added O, of two holes and of two trapped electrons moved by up to 0.5. At the same structures, 16 r²SCAN levels differed in VASP by 0.04 eV, and 47 formation energies by 0.08 (root mean squares; 3 and 6% of that gap). From each method's conduction edge, 27 two-electron levels of added O, and of N, F or Cl in an O's place, lay on average 0.60 eV higher in r²SCAN than in the RPA with G₀W₀'s edge, and 0.42 higher in HSE06 (20 and 14% of G₀W₀'s gap). DD-PBE0's and HISS's differed from the RPA's by 2 and 4% of it (root mean squares). No energy or level of this defect in an amorphous film was compared with a measurement, so those and their trends with composition are unchecked. In crystals, the enthalpies of making ZnF₂ and GaF₃ from their metals' oxides and F₂, with O₂ given off, were compared with measured ones, at 298 K and with r²SCAN's harmonic modes. HSE06's were 2.5% off (0.05 eV for each F; a root mean square), within our bar of 0.2 eV, r²SCAN's and DD-PBE0's 3%, and HISS's 6%. In crystalline In₂O₃ and ZnO, r²SCAN's search found no form that traps further electrons. That agrees with measured films of In₂O₃ and (Mg,Zn)O, in which F is a shallow donor, though most of their F gives no carrier. HSE06's gap of amorphous InGaZnO₄ is 21% under measured ones, and DD-PBE0's and HISS's are 8 to 9% over."], "members": [{"member": "In:Ga:Zn = 2:1:1, cooled at 10 K/ps", "note": "Over 15 of 16 sites, with a standard error of about 0.11. Hops were searched at 16 sites, which lets a form settle lower.", "r²SCAN": -4.51, "HSE06": -4.5, "DD-PBE0": -4.92, "HISS": -5.26, "HSE06, relaxed": -4.53}, {"member": "In:Ga:Zn = 1:2:1, cooled at 10 K/ps", "note": "Over 12 of 16 sites, with a standard error of about 0.13. Those that have it needn't be typical. Hops were searched at 15 sites, which lets a form settle lower.", "r²SCAN": -4.66, "HSE06": -4.7, "DD-PBE0": -5.21, "HISS": -5.41, "HSE06, relaxed": -4.73}], "agreement": {"margin": 0.18, "all methods": {"on_each_member's_sign": {"agree": 2, "disagree": 0}, "on_each_pair's_order": {"agree": 0, "disagree": 0, "too_close_to_tell": 1}}, "HSE06 against r²SCAN": {"on_each_member's_sign": {"agree": 2, "disagree": 0}, "on_each_pair's_order": {"agree": 0, "disagree": 0, "too_close_to_tell": 1}, "mean_difference": -0.015, "mean_absolute_difference_as_percent_of_the_mean_size": 0.5, "mean_absolute_difference_in_changes_between_members_as_percent_of_their_mean_size": null}, "DD-PBE0 against r²SCAN": {"on_each_member's_sign": {"agree": 2, "disagree": 0}, "on_each_pair's_order": {"agree": 0, "disagree": 0, "too_close_to_tell": 1}, "mean_difference": -0.48, "mean_absolute_difference_as_percent_of_the_mean_size": 10.5, "mean_absolute_difference_in_changes_between_members_as_percent_of_their_mean_size": null}, "HISS against r²SCAN": {"on_each_member's_sign": {"agree": 2, "disagree": 0}, "on_each_pair's_order": {"agree": 0, "disagree": 0, "too_close_to_tell": 1}, "mean_difference": -0.75, "mean_absolute_difference_as_percent_of_the_mean_size": 16.4, "mean_absolute_difference_in_changes_between_members_as_percent_of_their_mean_size": null}, "HSE06, relaxed against r²SCAN": {"on_each_member's_sign": {"agree": 2, "disagree": 0}, "on_each_pair's_order": {"agree": 0, "disagree": 0, "too_close_to_tell": 1}, "mean_difference": -0.045, "mean_absolute_difference_as_percent_of_the_mean_size": 1.0, "mean_absolute_difference_in_changes_between_members_as_percent_of_their_mean_size": null}}}]}